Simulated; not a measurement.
{"formula": "YBiSiO5", "space_group": "Pbca", "property": "band gap under pressure", "method": {"name": "r²SCAN, from cells of slightly less and more volume with the shape and atoms relaxed, at 0 K", "program": "dft", "known_error": "In our tests of r²SCAN on nine mostly stiff crystals without moments, the gap's dE/d ln V was on average 1.0 eV from the measured one and its dE/dP 7 meV per GPa, though a soft crystal's error per GPa can be many times that."}, "notes": ["The slopes leave out spin–orbit coupling, which can change them.", "The remaining notes are on the crystal's structure and ground state.", "With spin–orbit coupling a gap in r²SCAN is usually too narrow, so it needn't be nearer the real one than the gap without."], "caution": "Some of these results are doubtful; see the notes after them.", "structure": {"cell": {"a": 5.253, "b": 14.892, "c": 10.925}, "sites": [["Y", "8c", 0.0097, 0.0505, 0.1411], ["Bi", "8c", 0.0426, 0.7399, 0.1455], ["Si", "8c", 0.009, 0.0986, 0.5942], ["O", "8c", 0.0538, 0.1949, 0.6667], ["O", "8c", 0.1226, 0.5246, 0.817], ["O", "8c", 0.1806, 0.6229, 0.0208], ["O", "8c", 0.2092, 0.5685, 0.5436], ["O", "8c", 0.247, 0.1513, 0.2631]], "relaxed_in": "r²SCAN", "starting_structure": "a guess, made by putting other elements into another crystal's structure, and relaxing or resizing it with learned potentials"}, "values": {"gap_slope_with_pressure_meV_per_GPa": null, "gap_slope_with_log_volume_eV": null, "least_direct_gap_slope_with_log_volume_eV": null, "hydrostatic_bulk_modulus_GPa": 119}, "ground_state": {"method": "r²SCAN", "program": "dft", "energy_above_hull_meV_per_atom": 0, "band_gap_eV": 4.45, "band_gap_with_spin_orbit_eV": 4.04, "magnetic_order": "none"}, "notes_on_the_results": {"notes": ["With 2% less and more volume (steps of 0.02 in ln V), and the shape and atoms relaxed, the pressure changes by +2.50 and −2.25 GPa, which is a bulk modulus of 119 GPa. Each 1% of volume changes a by 0.34%, b by 0.32% and c by 0.33%.", "The r²SCAN gap changes by +30 meV when squeezed and by −48 meV when stretched. Those make no single slope. The squeezed side alone gives a dE/d ln V of −1.48 eV and the stretched side −2.40, and neither counts as a result.", "The least direct gap changes by +20 meV when squeezed and by −32 meV when stretched. Those make no single slope. The squeezed side alone gives a dE/d ln V of −1.01 eV and the stretched side −1.58, and neither counts as a result.", "The remaining notes are on the crystal's structure and ground state.", "The ground state's band edges weren't searched for again with spin–orbit coupling, so its gap with that may be too wide.", "Without spin–orbit coupling, a wide gap in r²SCAN of an oxide of Bi is typically within about 10% of the measured edge of absorption."]}, "run_times": {"this_property": ["r²SCAN relaxation in a fixed cell, 6 runs (64 atoms, 48 k-points): from 47 s (3 steps) to 96 s (6 steps) on 16 vCPUs (Intel Xeon), summing to 7.2 min.", "r²SCAN single point with band energies, 3 runs (64 atoms, 16 k-points, bands at 51 k-points): 29 to 49 s each on 16 vCPUs, summing to 2.0 min.", "Together these used 2.5 vCPU-hours."]}}